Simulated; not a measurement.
{"formula": "CsRbK4Bi2", "space_group": "P-6m2", "property": "refractive index and optical absorption", "method": {"name": "r²SCAN+rVV10 by independent particles, moved to HSE06's gap, without excitons, local fields, phonons or spin–orbit coupling", "program": "dft", "known_error": "In our test on PbTe, whose gap spin–orbit coupling nearly closes, this method falsely made it a solar cell of 28% efficiency."}, "notes": ["If p, d or f levels of Bi form a band edge, spin–orbit coupling mixes them, which can shrink the spread between polarisations.", "The remaining notes are on the crystal's structure and ground state.", "Without spin–orbit coupling, the gap in r²SCAN+rVV10 of a compound of Pb, Bi or Po can be far wider than the real one, as it is in PbTe and Bi₂Te₃."], "caution": "Some of these results are doubtful; see the notes after them.", "structure": {"cell": {"a": 6.434, "c": 10.744}, "sites": [["Cs", "1a", 0, 0, 0], ["Rb", "1b", 0, 0, 0.5], ["K", "2h", "1/3", "2/3", 0.3306], ["K", "2i", "2/3", "1/3", 0.1684], ["Bi", "1c", "1/3", "2/3", 0], ["Bi", "1f", "2/3", "1/3", 0.5]], "relaxed_in": "r²SCAN+rVV10", "starting_structure": "a calculated one from the Open Quantum Materials Database"}, "values": {"refractive_index_at_long_wavelengths": 2.91, "electronic_permittivity": 8.49, "refractive_index_at_589_nm": 2.6, "refractive_index_at_589_nm_by_polarisation": {"across c": 2.4, "along c": 2.96}, "birefringence_at_long_wavelengths": 0.344, "birefringence_at_589_nm": 0.567, "abbe_number": null, "onset_of_direct_absorption_at_1_per_μm_eV": 0.47, "onset_above_band_gap_eV": 0.26, "onset_of_direct_absorption_at_10_per_μm_eV": 1.56, "direct_absorption_at_589_nm_per_μm": 29, "efficiency_of_an_ideal_solar_cell_0.5_μm_thick_by_direct_absorption_percent": 1.6}, "ground_state": {"method": "r²SCAN+rVV10", "program": "dft", "energy_above_hull_meV_per_atom": 71, "magnetic_order": "none"}, "notes_on_the_results": {"notes": ["Spin–orbit coupling takes much of HSE06's gap, so this spectrum, which lacks it, may be far from the real one.", "Every transition is moved up by 0.09 eV, which makes the least direct gap 0.35 eV, as in HSE06. The band gap in HSE06 is 0.21 eV, and without phonons nothing is absorbed between the two.", "The transition across r²SCAN+rVV10's least direct gap, at Γ, is allowed: its Kane energy 2|p|²/m is 1.36 eV, as a mean over polarisations (0.00 across c and 4.1 along c).", "Some polarisation reaches 1 per μm at 0.36 eV, and at 0.61 eV all of them do, a spread of 0.25 eV. By axis, it is first reached at 0.61 eV across c and 0.36 eV along c.", "Up to 7 eV, the mean ε₂, smoothed by 0.1 eV, has peaks of 7.1 at 2.0 eV, 9.1 at 3.0 eV and 2.0 at 6.4 eV.", "Light of 589 nm lies above the direct gap, so the index there is the real part of a complex one, which we haven't tested and which can change fast with the wavelength. The mean index doesn't rise from 656 nm to 486, where it is 3.12 and 2.84, so it has no Abbe number.", "Sunlight (AM1.5G) offers 69.0 mA/cm² above the band gap of 0.21 eV, of which a film 500 nm thick on a mirror, with no reflection at its front, absorbs 65.3 by direct transitions. With only the radiative loss of a perfect absorber with that gap, a film's efficiency would be 1.6%.", "Spin–orbit coupling, which is left out, leaves little or no band gap, and may move the onsets too. A solar cell's efficiency could be far from this one.", "The onsets share the error of HSE06's gap. In our tests on 27 semiconductors to which it gave under 1 eV, HSE06 missed the measured gap by 0.2 eV on average.", "The remaining notes are on the crystal's structure and ground state.", "Spin–orbit coupling takes the ground state's density of states at the Fermi level from 0.00 to 0.27 per eV per atom."]}, "run_times": {"this_property": ["HSE06 single point with band energies, 3 runs (8 atoms, 75 k-points): from 55 s (bands at 5 k-points) to 67 s (bands at 3 k-points) on 16 vCPUs (Intel Xeon), summing to 3.0 min.", "r²SCAN+rVV10 single point with independent-particle optics (8 atoms, 196 k-points, 105 bands, k·p interpolation between the k-points): 60 s on 4 vCPUs (Intel Xeon).", "r²SCAN+rVV10 single point with independent-particle optics (8 atoms, 196 k-points, 1 k-point for the optics, 13 empty bands): 37 s on 4 vCPUs (Intel Xeon).", "Together these used 54 vCPU-minutes."]}}